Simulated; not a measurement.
{"formula": "SnBF4", "space_group": "P2_1/c", "property": "Bader charges", "method": {"name": "r²SCAN, with Bader's analysis of the density", "program": "our DFT code", "known_error": "In our tests on over 100 crystals, our DFT code's and VASP's mean charges of an element differed by 0.01 e in the median, and by about 0.3 e at most, in perchlorates, where our DFT code's match a calculation with all the electrons."}, "notes": ["A Bader charge is not an oxidation state: in a salt it's usually smaller, and in an alloy it also counts how the atoms share the space.", "Our own script averages the atoms' charges, and gives any maximum of the density on a bond between two like atoms of a non-metal or metalloid to those atoms.", "Electrons between the atoms, as in an electride, count as an atom's unless the density has a maximum there.", "The values leave out spin–orbit coupling.", "The remaining notes are on the crystal's structure and ground state.", "The ground state's two gaps alone don't show whether spin–orbit coupling has inverted the bands."], "caution": "The crystal's structure or ground state is in some doubt; see the notes after the results.", "structure": {"cell": {"a": 6.702, "b": 5.687, "c": 8.822, "beta": 108.41}, "sites": [["Sn", "4e", -0.0014, 0.0643, 0.172], ["B", "4e", 0.3788, 0.52, 0.1507], ["F", "4e", 0.278, 0.1783, 0.5681], ["F", "4e", 0.2906, 0.7783, 0.5648], ["F", "4e", 0.3406, 0.526, 0.3015], ["F", "4e", 0.4066, 0.0133, 0.3229]], "relaxed_in": "r²SCAN", "starting_structure": "a calculated one from the Alexandria database"}, "values": {"mean_charges_e": {"Sn": 0.92, "B": 2.52, "F": -0.86}, "mean_basin_volumes_Å3": {"Sn": 25.1, "B": 1.0, "F": 13.4}}, "ground_state": {"method": "r²SCAN", "program": "our DFT code", "energy_above_hull_meV_per_atom": 78, "magnetic_order": "none"}, "notes_on_the_results": {"notes": ["The remaining notes are on the crystal's structure and ground state.", "The crystal's relaxation moved far from the starting structure.", "The ground state's bands, in r²SCAN, touch or overlap only slightly, and that functional can close a real gap."]}, "run_times": {"this_property": ["Our DFT code, r²SCAN single point with Bader charges (24 atoms, 120 k-points): 11 s on 16 vCPUs (Intel Xeon)."]}}